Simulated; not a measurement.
{"formula": "Li2MgSi", "space_group": "P-43m", "property": "point defect", "of": {"defect": "P on Si's site"}, "method": {"name": "r²SCAN supercell at one k-point, searched from several starting structures in PBEsol, corrected for its size, and set against HSE06's band edges", "program": "VASP 6.6.1, with our DFT code for the band edges and the permittivity, and pydefect 0.10.1 for the correction"}, "notes": ["Aligned by the mean electrostatic potential, HSE06's valence-band top lies 0.18 eV below r²SCAN's, and its conduction-band bottom 0.04 eV below r²SCAN's, whose gap is 0.36 eV with the supercell's settings. Unless it is said below, a deep level stays put while those edges move, so its depth changes by that edge's shift.", "Only the nearest neighbours are listed, so longer bonds may be left out.", "The remaining notes are on the crystal's structure and ground state.", "A real form can lie above another if it is made at high pressure or temperature. DFT can also misrank two forms, as r²SCAN puts rutile above anatase, and hcp Co above bcc."], "caution": "Some of these results are doubtful; see the notes after them.", "structure": {"cell": {"a": 6.348}, "sites": [["Li", "1a", 0, 0, 0], ["Li", "3d", 0.5, 0, 0], ["Li", "4e", 0.227, 0.227, 0.227], ["Mg", "1b", 0.5, 0.5, 0.5], ["Mg", "3c", 0, 0.5, 0.5], ["Si", "4e", 0.7526, 0.7526, 0.7526]], "relaxed_in": "r²SCAN", "starting_structure": "a calculated one from the Materials Project"}, "values": {"host_band_gap_eV": 0.49, "stable_charges": [1, 0], "transition_levels": [{"charges": "+1/0", "above_valence_band_eV": 0.48, "below_conduction_band_eV": 0.02, "kind": "shallow donor"}], "formation_energy_with_fermi_level_at_valence_band_top_eV": {"+1": 0.45, "0": 0.92}, "formation_energy_with_fermi_level_in_mid_gap_eV": 0.69, "growth_for_these_energies": {"favours_the_defect": "most", "chemical_potentials_from_elements_at_0_K_eV": {"P": -2.48, "Si": -0.61}, "in_equilibrium_with": ["elemental Mg", "solid Li₃P from the Materials Project", "solid Mg₂Si from the Materials Project"]}}, "ground_state": {"method": "r²SCAN", "program": "our DFT code", "energy_above_hull_meV_per_atom": 7, "magnetic_order": "none"}, "notes_on_the_results": {"notes": ["Charges from +1 to −1 were calculated, in a supercell of 64 atoms whose images lie 11.0 Å apart. There, at one mean-value k-point, away from Γ, VASP relaxed ten defect structures with PBEsol, and then, with r²SCAN, the best at each charge that the defect held. A relaxation stops, often at its first step in the second functional, once it is predicted to gain under 4 meV more in the first or 8 meV in the second, and that gain is counted. One that runs out of steps may have up to 50 meV left. The size correction (after Kumagai and Oba) uses a static permittivity of 25, from our DFT code's perturbation theory with r²SCAN. That functional gives this crystal a direct gap of only 0.46 eV, so the permittivity is a rough one, from a coarse k-mesh that avoids the points of high symmetry.", "The level (+1/0) is shallow: no deeper state of its electron was found by a search that began in PBEsol, and a hydrogen-like model with a calculated band mass of 0.82 free-electron masses binds it by roughly 0.018 eV.", "At a charge of +1, it has 7 Li at 2.68 to 3.14 Å and 4 Mg at 2.74 to 2.78 Å, where Si had 7 Li at 2.72 to 3.02 Å and 4 Mg at 2.76 Å.", "At a charge of −1 the extra electrons spread widely from each of the search's usual starting structures that settled in PBEsol, whose conduction band lies too low. So four distorted starting structures were relaxed again at a k-point where that band lies 0.63 eV higher. None gave a settled structure with those electrons localised in the gap. A DX centre isn't ruled out.", "The remaining notes are on the crystal's structure and ground state.", "The crystal lies 7 meV per atom above another structure of this formula, one from our own calculations in space group P6_3mc.", "In r²SCAN, a gap as narrow as this crystal's is often half the real one, or less."], "on_the_method": {"known_error": "Twenty donors' levels were 0.15 eV from measured ones on average, but the seven deeper than 0.1 eV were 0.4 off and the worst 1.4; formation energies were 0.5 eV off for Schottky and Frenkel pairs, nearly all in halides, and a like calculation of neutral oxygen vacancies was 0.8 eV off."}}, "run_times": {"this_property": ["Our DFT code, r²SCAN single point (16 atoms, 54 k-points): 8 s on 4 vCPUs (AMD EPYC).", "Our DFT code, HSE06 single point with band energies (16 atoms, 54 k-points, bands at 2 k-points): 37 s on 16 vCPUs (AMD EPYC).", "Our DFT code, r²SCAN single point with band energies (16 atoms, 5×5×5 k-mesh, bands at 4 k-points): 8 s on 4 vCPUs (AMD EPYC).", "Our DFT code, r²SCAN DFPT permittivity and Born charges with their ground state (16 atoms, 32 k-points): 2.0 min on 4 vCPUs (AMD EPYC).", "Our DFT code, r²SCAN DFPT Γ-point phonons with their ground state (16 atoms, 32 k-points): 2.8 min on 16 vCPUs (AMD EPYC).", "pydefect, finite-size charge corrections, 9 runs: 2 to 3 s each on 4 vCPUs (AMD EPYC), summing to 21 s.", "Its runs, timed or not, include those on the perfect crystal, and any on an element, but not those behind its hull of competing phases."]}}